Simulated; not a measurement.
{"formula": "SrCo3O(PO4)3", "space_group": "P2_1/m", "property": "magnetic ground state among collinear orders", "method": {"name": "r²SCAN+U (U = 2.3 eV on Co)", "program": "dft", "known_error": "On oxides and halides with a U in our tests, it told rightly whether a magnet has a net moment or is an antiferromagnet in 158 of 184, missed measured ordered moments by 0.3 μB on average, and gave an order to 10 of 11 that really have none. Its competing phases and elements may have used any of our builds. Put on one zero, their energies agreed within 0.13 meV per atom in nine of ten, but about one magnetic run in fifty ended in another state."}, "notes": ["The moments are spins alone, and a site's is that within a sphere whose radius is about 0.4 of its atom's shortest bond.", "A label such as Co1 counts that element's sites, in the structure's order.", "In our tests on oxides, the gap in r²SCAN with a U missed measured ones by 0.5 eV on average, and was about as often too wide as too narrow."], "caution": "Some of these results are doubtful; see the notes after them.", "structure": {"cell": {"a": 7.339, "b": 6.358, "c": 10.309, "beta": 99.38}, "sites": [["Sr", "2e", 0.3172, 0.25, 0.7956], ["Co", "2a", 0, 0, 0], ["Co", "2e", 0.3448, 0.25, 0.1977], ["Co", "2e", 0.7895, 0.25, 0.439], ["P", "2e", 0.2174, 0.25, 0.4775], ["P", "2e", 0.6854, 0.25, 0.1096], ["P", "2e", 0.7481, 0.25, 0.7611], ["O", "2e", 0.0226, 0.25, 0.3929], ["O", "2e", 0.116, 0.25, 0.0852], ["O", "2e", 0.3585, 0.25, 0.3842], ["O", "2e", 0.4862, 0.25, 0.0378], ["O", "2e", 0.6555, 0.25, 0.2546], ["O", "2e", 0.7869, 0.25, 0.6196], ["O", "2e", 0.9358, 0.25, 0.8539], ["O", "4f", 0.2088, 0.5514, 0.9182], ["O", "4f", 0.2447, 0.0601, 0.5713], ["O", "4f", 0.3693, 0.5609, 0.2099]], "relaxed_in": "r²SCAN+U (U = 2.3 eV on Co)", "starting_structure": "a guess, made by putting other elements into a known structure and scaling its cell"}, "values": {"magnetic_order": "antiferromagnetic", "kind_of_order_is_decided_in_this_method": false, "net_moment_μB_per_formula_unit": 0.0, "site_moments_μB": {"Co1": [1.99, -1.99, 1.93, -1.93], "Co2": [2.95, -2.95], "Co3": [2.97, -2.97], "O1": [0.17, -0.17], "O2": [0.19, -0.19, 0.07, -0.07], "O3": [0.09, -0.09], "O4": [0.07, -0.07], "O6": [0.13, -0.13], "O7": [0.06, -0.06, 0.0], "O9": [0.07, -0.07], "O10": [0.06, -0.06]}, "list_of_orders": [{"order": "the ground state's order (spins opposed in half of the Co1–Co1 pairs at 3.18 Å, 1/4 of the Co1–Co2 pairs at 3.38 Å, all of the Co2–Co3 pairs at 3.78 Å and half of the Co3–Co3 pairs at 4.46 Å)", "energy_meV_per_magnetic_atom": -17.7}, {"order": "spins opposed in half of the Co1–Co1 pairs at 3.18 Å, 3/4 of the Co1–Co2 pairs at 3.38 Å, all of the Co2–Co3 pairs at 3.78 Å and half of the Co3–Co3 pairs at 4.46 Å", "energy_meV_per_magnetic_atom": -14.9}, {"order": "spins opposed in none of the Co1–Co1 pairs at 3.18 Å, none of the Co1–Co2 pairs at 3.38 Å, all of the Co2–Co3 pairs at 3.78 Å and all of the Co3–Co3 pairs at 4.46 Å", "energy_meV_per_magnetic_atom": -14.1}, {"order": "spins opposed in all of the Co1–Co1 pairs at 3.18 Å, half of the Co1–Co2 pairs at 3.38 Å, all of the Co2–Co3 pairs at 3.78 Å and none of the Co3–Co3 pairs at 4.46 Å", "energy_meV_per_magnetic_atom": -13.2}, {"order": "parallel spins", "energy_meV_per_magnetic_atom": 0}]}, "ground_state": {"method": "r²SCAN+U", "program": "dft", "energy_above_hull_meV_per_atom": 49}, "notes_on_the_results": {"notes": ["By their coarse meshes of k-points, the list's energies can be several meV off.", "Spins are opposed in half of the Co1–Co1 pairs at 3.18 Å and in 1/4 of the Co1–Co2 pairs at 3.38 Å.", "This is the lowest state found from 38 collinear starts. The list's distances and energies, per Co, are from rougher runs with fewer k-points, on the structure relaxed from parallel spins. With the two compared states relaxed and with the full k-points, this state lies 18.5 meV per Co below parallel spins. The list leaves out further states, from −13.8 up.", "In its magnetic order, a distortion shifts atoms by up to 0.02 Å, which is averaged out in the structure that is given. Before that averaging, half of Co1 has 6 O (4 at 1.89 to 1.95 and 2 at 2.20 Å) and half has 6 O at 1.90 to 2.18 Å.", "The electrons with a U may settle in several states, and this is the lowest that a search found in this cell. A run that starts from free atoms' orbitals, with high parallel spins, ends instead in another insulating state. That lies 4 meV per atom above the lowest state that a search of the orbitals finds, with both on a starting guess that a learned potential had relaxed and DFT hadn't."]}}